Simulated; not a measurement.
{"step": "cyclo[CH2CH2CH2CH2CHCH]* → cyclo[CH2CH2CH2CHCHCH]* + H*", "face": "TiN(100)", "about": "Part of a network of reactions for the thermal atomic layer deposition of TiN on itself. The slab was cut from the crystal at rev-vdW-DF2's lattice (a = 4.230 Å), and is 6.4 Å thick, with its lowest 50% of atoms held and N and Ti outermost. In rev-vdW-DF2 it had the lowest surface energy of 6 endings with the film's own formula, of 6 low-index faces that aren't polar, each in its smallest cell. In rev-vdW-DF2's tests of this slab with Cl, CO and an adatom, a finer k-mesh than the energies' moved an energy of adsorption by up to 0.03 eV (1.4%), a wider cell (where the site was the same) by 0.010 eV (0.5%), and more held layers by 0.12 eV (6.2%), where the percentages are of those energies' mean size. Its low work function can bring the program's warning of density in the vacuum, but 7.5 Å more vacuum moved the energies of NH₃, NH₂ and Br by under 0.001 eV (0.1% of their binding). Vibrations are taken on a rigid slab, so by the reduced mass the stretch of a bond to one of its N, other than H's, can be a quarter or more too low.", "method": "Plane-wave PAW DFT in our DFT code. rev-vdW-DF2 made the structures and vibrations, from starts that learned potentials proposed, and r²SCAN+rVV10, optB88-vdW and RPBE are single points on those structures. optB88-vdW is close kin to rev-vdW-DF2, so their agreement shows little, and RPBE has no dispersion, so it binds large fragments too weakly. A star marks what is adsorbed. Each fragment is alone in its cell on a clean face, where a film that grows is crowded and rough. Energies are electronic, with no zero-point energy unless they say so. The slab is Ti48N48, with its lowest 48 atoms held, in a cell of 1.07 nm² by 25 Å, with a dipole correction. Its k-mesh is 2×2 shifted for structures and 3×3 for energies, which are extrapolated from a Gaussian smearing of 0.2 eV. Each energy had a search for lower electronic states. rev-vdW-DF2's also tested for a magnet, and the other methods have spin only where it found one. Wavenumbers are with the slab held still, so by the reduced mass the stretch of a bond to one of its atoms is too low, by up to about half where that atom is much the lighter. Reactants and products are each at their lowest found, and apart, from runs that aren't among those timed here. Free molecules and solids were relaxed in rev-vdW-DF2 too, in cells and meshes of their own, and each method has one cutoff for them and the slab. Atoms count as bonded within 1.22 times the sum of their covalent radii plus 0.1 Å, and hollows of different stacking aren't told apart.", "search": "The learned potential PET-MAD began 18 scans and 40 guesses with the bonds half made, and refined the lowest, which it also tried at 24 other places. Another learned potential climbed from 32 copies of the lowest tops. DFT tried 4 of the lowest paths, and a lower one may exist. Moves between sites and conformers are taken to be faster than the step. One calculator jumped between all these structures, which is the likely cause of any warning on its trajectory's energy.", "known_errors": ["Against 15 barriers of small molecules on Ru, Rh, Ir and NiAl, derived from measurements (three are those of functionals that match molecular beams, one of them RPBE), the mean absolute error was 0.41 eV (46% of the mean size) in rev-vdW-DF2, 0.50 (55%) in r²SCAN+rVV10, 0.35 (39%) in optB88-vdW and 0.16 (18%) in RPBE. On average rev-vdW-DF2 put the 7 from the gas 0.56 eV (77%) too low, the 5 splittings on the surface 0.29 eV (31%) too low and the 3 recombinations 0.28 eV (22%) too high. In rev-vdW-DF2, 29 differences between them of over 0.2 eV (0.87 on average) were 58% off, and 86% had the right sign. So rev-vdW-DF2 missed our pass mark (0.2 eV and 25%, with differences under 50% off and 85% right in sign). RPBE met it. Trends between faces are barely tested. No measured case had a halogen, a precursor or a large ligand, or was on Mo or a silicide.", "A random 162 steps were searched again on PET-MAD alone, about three times as hard and from another seed. In rev-vdW-DF2 its top was over 0.1 eV lower (about 14% of a typical barrier) in 24, and that much higher in 11. Only 10 of the lower ones were converged saddles that lead to the products, and those were at most 0.5 eV lower.", "As a test of the program alone, VASP made r²SCAN+rVV10 single points on the same structures for 1099 steps of smaller fragments without spin. Its barriers differed from our DFT code's by a mean 0.004 eV (0.6% of their mean size), and by at most 0.03."], "outcome": "The top is a saddle that was converged on DFT's forces, with a negative curvature along its mode. DFT relaxations from its two sides gave the structures before and after it. Those could stop at 0.05 eV/Å, so either may be a shelf and no true minimum.", "top_above_the_reactants_eV": {"rev-vdW-DF2": 1.23, "r²SCAN+rVV10": 1.21, "optB88-vdW": 1.3, "RPBE": 1.55, "range": "0.34 eV, 26% of their mean size (0.09 eV without RPBE)"}, "top_above_the_free_molecule_eV": {"rev-vdW-DF2": 0.56, "r²SCAN+rVV10": 0.41, "optB88-vdW": 0.5, "RPBE": 1.87, "range": "1.46 eV, 175% of their mean size (0.15 eV without RPBE)", "signs": "agree"}, "reaction_energy_eV": {"rev-vdW-DF2": 0.58, "r²SCAN+rVV10": 0.35, "optB88-vdW": 0.5, "RPBE": 0.89, "range": "0.54 eV, 93% of their mean size (0.23 eV without RPBE)", "signs": "agree"}, "rates": {"about": "By transition-state theory, at kT/h over the highest in free energy of the top and the two sides, with no tunnelling, diffusion or count of equivalent paths. Where two fragments meet, a constant is per site, and is to be multiplied by both coverages. The adsorbate's atoms vibrate harmonically on a rigid slab, with imaginary modes and those under 50 cm⁻¹ raised to that, which understates the entropy of what is loosely bound.", "°C": [200, 300, 400], "forward": {"rev-vdW-DF2_zero_point_change_to_the_top_eV": -0.16, "rev-vdW-DF2_prefactor_over_the_top_at_300_°C_per_s": "8.4e+11", "log10_rate_constant_per_s": {"rev-vdW-DF2": [0.5, 2.5, 3.9], "r²SCAN+rVV10": [0.7, 2.7, 4.1], "optB88-vdW": [-0.3, 1.8, 3.4], "RPBE": [-2.9, -0.3, 1.5], "range": [3.6, 3.0, 2.6], "range_without_RPBE": [1.0, 0.9, 0.7]}}, "backward": {"rev-vdW-DF2_zero_point_change_to_the_top_eV": 0.04, "rev-vdW-DF2_prefactor_over_the_top_at_300_°C_per_s": "9.6e+12", "log10_rate_constant_per_s": {"rev-vdW-DF2": [5.7, 7.0, 7.9], "r²SCAN+rVV10": [3.4, 5.1, 6.3], "optB88-vdW": [4.1, 5.6, 6.7], "RPBE": [5.6, 6.9, 7.8], "range": [2.3, 1.9, 1.6], "range_without_RPBE": [2.3, 1.9, 1.6]}}, "from_the_gas": {"about": "Of an ideal gas that is trapped at every collision, and then either leaves or takes this step, on 15 sites a nm².", "collisions_per_site_and_s_at_10_Pa": [8900.0, 8100.0, 7500.0], "log10_chance_per_collision": {"rev-vdW-DF2": [-9.4, -8.4, -7.7], "r²SCAN+rVV10": [-7.8, -7.1, -6.6], "optB88-vdW": [-8.7, -7.9, -7.2], "RPBE": [-23.3, -19.9, -17.5], "range": [15.5, 12.8, 10.9], "range_without_RPBE": [1.6, 1.3, 1.1]}}}, "in_rev-vdW-DF2": {"apart": {"cyclo[CH2CH2CH2CH2CHCH]*": "no bond to the slab", "cyclo[CH2CH2CH2CHCHCH]*": "C to 1 Ti (×2)", "H*": "H to 1 Ti"}, "along_the_path": {"before": {"eV_against_the_top_on_the_structures_mesh": -1.23, "parting_C14–H16_Å": 1.11, "bonded": "no bond to the slab"}, "top": {"eV_against_the_top_on_the_structures_mesh": 0.0, "parting_C14–H16_Å": 1.5, "bonded": "C to 1 Ti; H to 1 N and 1 Ti"}, "after": {"eV_against_the_top_on_the_structures_mesh": -0.18, "parting_C14–H16_Å": 2.13, "bonded": "C to 1 Ti (×2); H to 1 N"}}, "at_the_top": {"bonds_to_the_slab_Å": {"C14–Ti(s)": [2.58], "H16–N(s)": [1.24], "H16–Ti(s)": [1.95]}, "own_bonds_Å": {"C1–C3": 1.36, "C3–C5": 1.51, "C5–C8": 1.54, "C8–C11": 1.53, "C1–C14": 1.46, "C11–C14": 1.54}, "bader_charge_e": -0.17, "bader_charges_e": {"C1": -0.07, "C3": -0.13, "C5": 0.06, "C8": 0.06, "C11": 0.06, "C14": -0.27}, "work_function_eV": {"clean": 3.17, "with_it": 3.08}, "d_band_centre_of_the_bonded_atoms_when_clean_eV": 0.79, "largest_move_of_a_slab_atom_Å": 0.1, "wavenumbers_cm-1": "1029i 62 74 91 116 163 200 286 379 448 491 567 698 708 771 813 819 882 918 937 977 1020 1032 1079 1098 1116 1139 1189 1215 1281 1288 1296 1319 1372 1399 1417 1433 1549 1580 2731 2808 2933 2955 2958 2975 2980 3055 3074", "structure_Å": "C1 0.00 0.00 2.56; H2 -0.89 0.63 2.48; C3 1.22 0.59 2.74; H4 1.29 1.67 2.87; C5 2.41 -0.27 3.10; H6 3.10 0.30 3.74; H7 3.02 -0.56 2.22; C8 1.94 -1.54 3.83; H9 1.47 -1.24 4.78; H10 2.80 -2.18 4.07; C11 0.91 -2.33 3.00; H12 1.48 -2.92 2.23; H13 0.44 -3.10 3.63; C14 -0.16 -1.43 2.35; H15 -1.18 -1.79 2.51; H16 0.61 -1.40 1.06; Ti(s) -0.93 -1.71 -0.09; N(s) 1.24 -1.27 0.01"}}, "notes": ["In RPBE the reactant lies above the free molecule at this structure, so that method's rates here mean little.", "No barrier was sought between the gas and its adsorbed state."], "run_times": ["a search for a fragment's poses with the learned potential PET-MAD (112 atoms): 665 s on 16 vCPUs (AMD EPYC).", "a search for a step's saddles with the learned potential PET-MAD (112 atoms): 1,099 s on 16 vCPUs (Intel Xeon).", "rev-vdW-DF2 search for a saddle and its ends in our DFT code, with the learned potential PET-MAD choosing the steps, 2 runs (112 atoms): 443 to 1,535 s each on 16 vCPUs (AMD EPYC, Intel Xeon).", "rev-vdW-DF2 relaxation of a slab in our DFT code (96 atoms): 72 s on 16 vCPUs (Intel Xeon).", "rev-vdW-DF2 single point on a slab in our DFT code, with a search for lower electronic states, 3 runs (96 to 112 atoms): 53 to 623 s each on 16 vCPUs (AMD EPYC, Intel Xeon).", "r²SCAN+rVV10 single point on a slab in our DFT code, with a search for lower electronic states, 2 runs (96 to 112 atoms): 141 to 323 s each on 16 vCPUs (AMD EPYC, Intel Xeon).", "optB88-vdW single point on a slab in our DFT code, with a search for lower electronic states, 2 runs (96 to 112 atoms): 53 to 68 s each on 16 vCPUs (AMD EPYC).", "RPBE single point on a slab in our DFT code, with a search for lower electronic states, 2 runs (96 to 112 atoms): 97 to 125 s each on 16 vCPUs (Intel Xeon).", "searches for saddles and their ends with a learned potential, and not DFT (112 atoms): 21 s on one shared H100.", "rev-vdW-DF2 force constants of an adsorbate by finite differences in our DFT code, 3 runs (112 atoms): 513 to 734 s each on 16 vCPUs (AMD EPYC)."]}